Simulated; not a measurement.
{"formula": "CsRb2CuCl5", "space_group": "Ibam", "property": "magnetic ground state among collinear orders", "method": {"name": "r²SCAN+rVV10", "program": "dft", "known_error": "On insulators without a U in our tests, it told rightly whether a magnet has a net moment or is an antiferromagnet in 124 of 135, missed measured ordered moments by 0.4 μB on average, and gave an order to 9 of 22 that really have none. Its competing phases and elements may have used any of our builds. Put on one zero, their energies agreed within 0.13 meV per atom in nine of ten, but about one magnetic run in fifty ended in another state."}, "notes": ["The moments are spins alone, and a site's is that within a sphere whose radius is about 0.4 of its atom's shortest bond.", "A label such as Cl2 counts that element's sites, in the structure's order.", "Without a U, the gap in r²SCAN+rVV10 of a compound with moments on an open d shell can be several times too narrow."], "caution": "Some of these results are doubtful; see the notes after them.", "structure": {"cell": {"a": 8.526, "b": 8.939, "c": 14.35}, "sites": [["Cs", "4a", 0, 0, 0.25], ["Rb", "8j", 0.1675, 0.3373, 0], ["Cu", "4b", 0.5, 0, 0.25], ["Cl", "4c", 0, 0, 0], ["Cl", "16k", 0.1231, 0.3484, 0.35]], "relaxed_in": "r²SCAN+rVV10", "starting_structure": "a calculated one from the Alexandria database"}, "values": {"magnetic_order": "ferromagnetic", "kind_of_order_is_decided_in_this_method": false, "net_moment_μB_per_formula_unit": 1.0, "magnetisation_T": 0.043, "site_moments_μB": {"Cu": 0.6, "Cl2": 0.07}, "list_of_orders_from_another_structure_or_filling": [{"order": "parallel spins", "energy_meV_per_magnetic_atom": 0}, {"order": "spins opposed in none of the Cu–Cu pairs at 6.18 Å and all at 7.17 Å", "energy_meV_per_magnetic_atom": 0.0}, {"order": "spins opposed in half of the Cu–Cu pairs at 6.18 Å and none at 7.17 Å", "energy_meV_per_magnetic_atom": 0.1}, {"order": "spins opposed in all of the Cu–Cu pairs at 6.18 Å and all at 7.17 Å", "energy_meV_per_magnetic_atom": 0.1}]}, "ground_state": {"method": "r²SCAN+rVV10", "program": "dft", "energy_above_hull_meV_per_atom": 11}, "notes_on_the_results": {"notes": ["By their coarse meshes of k-points, the list's energies can be several meV off.", "The runs in the list of orders had another structure, spin state or filling of the orbitals than the ground state, so their energies don't measure the coupling of its spins.", "The lowest orders that were compared lie within 1 meV per magnetic atom of each other, so in this method the crystal would order only below about 10 K, if at all, unless other pairs of spins couple more strongly.", "The crystal's relaxation began in space group I4/mcm with 18 atoms in the primitive cell, and didn't keep that symmetry.", "The magnetic order is undecided, since the lowest states are too close to rank with confidence. One of them has opposed spins and no net moment, and the values are for another.", "This is the lowest state found from 15 collinear starts. The list's distances and energies, per Cu, are from rougher runs with fewer k-points, on one structure close to the final one. With the two compared states relaxed and with the full k-points, the best other state (spins opposed in all of the pairs at 6.18 Å and all at 7.17 Å) lies 0.1 meV per Cu higher. The gap depends on the order: in r²SCAN+rVV10 and on the same k-points, another state, with opposed spins and no net moment, has a gap that is 0.06 eV wider. The list leaves out further states, from +0.2 up.", "The starting structure's symmetry leaves electrons in a partly filled degenerate level, so strains that split it were tried too, and led to this state.", "Parallel spins gain 191 meV per Cu on leaving the crystal's symmetry, under which the electrons share a degenerate level's orbitals equally. That comes from filling some of those orbitals rather than others, together with the distortion, and mostly from the filling if the atoms hardly move."]}}